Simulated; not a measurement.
{"formula": "RbTaOBr4", "space_group": "C2", "property": "spin–orbit splittings at the band edges", "method": {"name": "r²SCAN with spin–orbit coupling", "program": "dft", "known_error": "In our tests on 11 semiconductors with no atom heavier than tellurium, r²SCAN's split-off energies were typically 5% under the measured ones (in Carrier and Wei, arXiv:cond-mat/0403409), while its gaps are usually too narrow, and its spin splittings have had only one test against measurement (Sakano et al., arXiv:1205.3005)."}, "notes": ["The bands, and so the gap, were made self-consistent with spin–orbit coupling, with no atom moved.", "Coordinates of k are in the reciprocal axes of the conventional cell.", "The remaining notes are on the crystal's structure and ground state.", "The gap of a halide in r²SCAN+rVV10 is typically 25 to 35% too narrow, by our tests.", "With spin–orbit coupling a gap in r²SCAN+rVV10 is usually too narrow, so it needn't be nearer the real one than the gap without."], "values": {"r²SCAN_gap_without_the_coupling_eV": 2.56, "r²SCAN_gap_with_the_coupling_eV": 2.4, "valence_top_at": "near k = (0.08, 0, 0)", "conduction_bottom_at": "near k = (0.58, 0, 0.04)", "valence_spin_splitting_meV": 37, "valence_spin_splitting_coefficient_α_eV_Å": 0.46, "conduction_spin_splitting_meV": 32}, "structure": {"cell": {"a": 13.217, "b": 3.92, "c": 7.886, "beta": 108.11}, "sites": [["Rb", "2a", 0, 0, 0], ["Ta", "2b", 0, 0.4602, 0.5], ["O", "2b", 0, 0.9946, 0.5], ["Br", "4c", 0.1409, 0.5031, 0.3439], ["Br", "4c", 0.147, 0.5018, 0.8002]], "relaxed_in": "r²SCAN+rVV10", "starting_structure": "a calculated one from the Alexandria database"}, "ground_state": {"method": "r²SCAN+rVV10", "program": "dft", "energy_above_hull_meV_per_atom": 2, "magnetic_order": "none"}, "notes_on_the_results": {"notes": ["Without the coupling, neither edge is a threefold level that lies clear of the other bands, so no split-off energy is given.", "Spins at the valence edge: the band's two branches lie 37 meV apart. The edge lies 0.042 Å⁻¹ from Γ, where time reversal makes them meet, and 8.7 meV higher than the band there. Near Γ they part by 2αk, with a linear coefficient α of 0.46 eV Å roughly along [3 0 1] and next to nothing across it. The spins keep mostly to one axis, roughly along [0 0 1]. Their component along it makes up 100% of their squared length, with each direction of k weighted by its splitting squared. Rashba's pattern makes up 43% of the spins' squared length, with the same weights.", "Spins at the conduction edge: the band's two branches lie 32 meV apart, with their spins along [3 0 −1]. The edge is a valley away from the k-points at which time reversal makes them meet, so it has no linear coefficient. Of such points the band comes nearest to the edge at the zone-boundary point k = (1, 0, 0), 9.4 meV higher, near which its branches part by 2αk, with α of 0.10 eV Å roughly along [3 0 −1] and next to nothing across it."]}, "run_times": {"this_property": ["r²SCAN single point, 2 runs (7 atoms): 11 s (225 k-points) and 15 s (60 k-points) on 4 vCPUs.", "r²SCAN single point with band energies, 2 runs (7 atoms, 60 k-points): 8 s (bands at 23 k-points) and 17 s (bands at 88 k-points) on 4 vCPUs (AMD EPYC).", "r²SCAN+SOC single point with band energies (7 atoms, 60 k-points, with a search for the band edges over many further k-points): 23 s on 16 vCPUs (Intel Xeon).", "Together these used 9.5 vCPU-minutes."]}}